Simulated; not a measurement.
{"formula": "Ba2GeS5", "space_group": "Cm", "property": "Raman spectrum", "method": {"name": "harmonic modes at Γ, from force constants by displacements in r²SCAN+rVV10, and Born charges and Raman tensors by perturbation theory in r²SCAN, with Placzek's formula for a powder's areas at 532 nm and 300 K, off resonance", "program": "The DFT code, with our own scripts for the modes, their symmetries and their areas", "known_error": "In our tests on 40 insulators, half of 110 measured Raman lines were met within 1.4%, and nine in ten within 7%; the line of largest area was the one that is measured strongest in 8 of 10 crystals (whose spectra we took from memory), and no efficiency was set against a measured one."}, "notes": ["Strongest means of largest area. Widths aren't calculated, and a narrow line may stand taller.", "Only a few kinds of bond are examined in naming a mode's motion, so it may also stretch others.", "Polar modes are given at their transverse frequencies, with only the Raman area that is scattered within about 15 cm⁻¹ of those. Their longitudinal and oblique waves scatter at other frequencies, and are left out of the lines, the total and the shares.", "Stability away from Γ wasn't calculated.", "The remaining notes are on the crystal's structure and ground state.", "The gap in r²SCAN+rVV10 is typically 20 to 30% too narrow, by our tests."], "caution": "Some of these results are doubtful; see the notes after them.", "values": {"lines_allowed_by_symmetry": 21, "strongest_line_cm-1": 379, "strongest_line_percent_of_area": 25, "strongest_line_efficiency_1e-9_per_cm_per_sr": 1200, "total_efficiency_1e-9_per_cm_per_sr": 4800, "lines": [{"frequency_cm-1": 46, "symmetry": "A″", "area_percent_of_strongest": null, "kinetic_energy_and_motion": "Ba 83%, S 16%"}, {"frequency_cm-1": 61, "symmetry": "A′", "area_percent_of_strongest": 4, "kinetic_energy_and_motion": "Ba 73%, S 19%"}, {"frequency_cm-1": 74, "symmetry": "A′", "area_percent_of_strongest": 3, "kinetic_energy_and_motion": "Ba 59%, S 27%"}, {"frequency_cm-1": 76, "symmetry": "A″", "area_percent_of_strongest": 3, "kinetic_energy_and_motion": "S 45%, Ba 45%"}, {"frequency_cm-1": 87, "symmetry": "A′", "area_percent_of_strongest": 6, "kinetic_energy_and_motion": "S 64%, Ba 21%, Ge 15%"}, {"frequency_cm-1": 92, "symmetry": "A″", "area_percent_of_strongest": 5, "kinetic_energy_and_motion": "Ba 70%, S 30%"}, {"frequency_cm-1": 110, "symmetry": "A′", "area_percent_of_strongest": 8, "kinetic_energy_and_motion": "S 55%, Ba 26%, Ge 19%"}, {"frequency_cm-1": 114, "symmetry": "A″", "area_percent_of_strongest": 5, "kinetic_energy_and_motion": "S 64%, Ba 27%; turns GeS₅ groups"}, {"frequency_cm-1": 141, "symmetry": "A″", "area_percent_of_strongest": 6, "kinetic_energy_and_motion": "S 96%; bends GeS₅ groups"}, {"frequency_cm-1": 147, "symmetry": "A′", "area_percent_of_strongest": 12, "kinetic_energy_and_motion": "S 85%; bends GeS₅ groups"}, {"frequency_cm-1": 159, "symmetry": "A″", "area_percent_of_strongest": 9, "kinetic_energy_and_motion": "S 86%; turns GeS₅ groups"}, {"frequency_cm-1": 167, "symmetry": "A″", "area_percent_of_strongest": 29, "kinetic_energy_and_motion": "S 86%; bends GeS₅ groups"}, {"frequency_cm-1": 182, "symmetry": "A′", "area_percent_of_strongest": 26, "kinetic_energy_and_motion": "S 90%; bends GeS₅ groups"}, {"frequency_cm-1": 193, "symmetry": "A′", "area_percent_of_strongest": 24, "kinetic_energy_and_motion": "S 73%, Ge 26%; bends GeS₅ groups"}, {"frequency_cm-1": 203, "symmetry": "A′", "area_percent_of_strongest": 20, "kinetic_energy_and_motion": "S 85%; bends GeS₅ groups"}, {"frequency_cm-1": 229, "symmetry": "A″", "area_percent_of_strongest": 6, "kinetic_energy_and_motion": "S 82%, Ge 17%; bends GeS₅ groups"}, {"frequency_cm-1": 321, "symmetry": "A′", "area_percent_of_strongest": 91, "kinetic_energy_and_motion": "S 78%, Ge 22%; stretches Ge–S"}, {"frequency_cm-1": 379, "symmetry": "A′", "area_percent_of_strongest": 100, "kinetic_energy_and_motion": "S 93%; stretches Ge–S symmetrically"}, {"frequency_cm-1": 409, "symmetry": "A′", "area_percent_of_strongest": 26, "kinetic_energy_and_motion": "S 67%, Ge 33%; stretches Ge–S antisymmetrically"}, {"frequency_cm-1": 428, "symmetry": "A″", "area_percent_of_strongest": 7, "kinetic_energy_and_motion": "S 63%, Ge 37%; stretches Ge–S antisymmetrically"}, {"frequency_cm-1": 494, "symmetry": "A′", "area_percent_of_strongest": 19, "kinetic_energy_and_motion": "S 100%; stretches S–S"}], "optical_modes_by_where_symmetry_allows_them": {"Raman and infrared": "12A′ + 9A″"}, "mean_electronic_permittivity": 4.97}, "structure": {"cell": {"a": 8.3, "b": 10.153, "c": 6.485, "beta": 127.5}, "sites": [["Ba", "4b", 0, 0.2395, 0], ["Ge", "2a", 0.4899, 0, 0.365], ["S", "2a", 0.2433, 0, 0.9458], ["S", "2a", 0.751, 0, 0.079], ["S", "2a", 0.7989, 0, 0.4328], ["S", "4b", 0.4846, 0.1945, 0.5062]], "relaxed_in": "r²SCAN+rVV10", "starting_structure": "a calculated one from the Alexandria database"}, "ground_state": {"method": "r²SCAN+rVV10", "program": "dft", "energy_above_hull_meV_per_atom": 88, "magnetic_order": "none"}, "notes_on_the_results": {"notes": ["Its lines under 50 cm⁻¹ aren't counted among the strongest, in the shares or in the efficiencies. They lie close to the laser's own line, and their areas go nearly as the inverse square of an unsure frequency. As calculated, and in percent of the strongest line above 50 cm⁻¹, the area is 12 at 46 cm⁻¹.", "The line at 321 cm⁻¹ is 91% as strong as the strongest, so a small error could make them change places.", "In the vibration at 379 cm⁻¹, with the largest move of an atom taken as 0.1 Å, the first-order changes of length include −0.01 to +0.11 Å for Ge–S (2.19 to 2.32 Å long, and changing most at 2.19) and −0.07 to +0.04 Å for Ba–S (3.20 to 3.54 Å long, and changing most at 3.20).", "For the three strongest lines above 50 cm⁻¹, the sites with at least 15% of the kinetic energy are: S4 (83%) in the A′ line at 379 cm⁻¹; S3 (72%) and Ge (22%) in the A′ line at 321 cm⁻¹; S4 (48%) and S3 (21%) in the A″ line at 167 cm⁻¹. An element's sites are numbered in the structure's order.", "With a least direct gap of only 1.87 eV in r²SCAN+rVV10, the Raman strengths are rough, and in our test a gap of 1.2 eV gave ZnO the wrong strongest line. They grow fast as a gap narrows, so any error in the gap shows in them, and a laser of 2.33 eV that is near the real gap, or above it, gives other strengths, by resonance."]}, "run_times": {"this_property": ["r²SCAN+rVV10 finite-difference Γ-point phonons with their ground state (8 atoms, 80 k-points): 31 s on 16 vCPUs (AMD EPYC).", "r²SCAN DFPT permittivity and Born charges with their ground state (8 atoms, 80 k-points, further k-points of its own for the field's response): 18 s on 16 vCPUs (AMD EPYC).", "r²SCAN DFPT Raman tensors and χ⁽²⁾ with their ground state (8 atoms, 4×4×4 k-mesh, 6×6×6 k-mesh for the density and further k-points of its own for the field's response): 63 s on 16 vCPUs (AMD EPYC).", "Together these used 30 vCPU-minutes."]}}